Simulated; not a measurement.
{"series": "The ions of TaClₙI, in the gas", "what_changes": "the number of Cl ligands, n", "about": "These values are gathered from the members' own records, and the series may have further members that aren't given here. A pair of members is compared in the methods that have both. The methods disagree on it if two put it in opposite orders, each by more than any stated margin, and it's otherwise too close to tell if one is within that margin. Signs are counted likewise. A percentage is null where the mean size is within the margin. Agreement between methods doesn't show that they're right.", "quantities": [{"quantity": "the vertical ionisation energy, in eV", "methods_and_checks": ["Single points in PySCF, in a triple-zeta basis with diffuse functions (quadruple zeta for CCSD(T)), on ωB97X-D3(BJ) structures, with a shared spin–orbit shift and, unless the value is vertical, zero-point energy. A member may never have been made. The check that follows covers only the members that are marked as within it. On 24 measured vertical ionisation energies of transition metals' compounds (d⁰ and d¹⁰ halides and oxides, metallocenes and two carbonyls), ωB97M-V is off by a mean of 0.22 eV (2.3%), which passes the limit of 5% that was set beforehand, as do its trends."], "members": [{"member": "TaI", "note": "The methods disagree on the spin of TaI: the triplet is lower in ωB97M-V, by up to 0.12 eV. The relaxed TaI is taken as the quintet in every method.", "ωB97M-V": 7.01, "PBE0-D3(BJ)": 7.04, "r²SCAN-D4": 7.0, "B2GP-PLYP-D3(BJ)": 6.87, "CCSD(T)": 6.91}, {"member": "TaCl2I", "note": "The singlet of TaCl2I lies too close to its triplet to be sure of its spin.", "ωB97M-V": 7.63, "PBE0-D3(BJ)": 7.52, "r²SCAN-D4": 7.4, "B2GP-PLYP-D3(BJ)": 7.35, "CCSD(T)": 7.41}, {"member": "TaCl3I", "ωB97M-V": 7.48, "PBE0-D3(BJ)": 7.3, "r²SCAN-D4": 7.15, "B2GP-PLYP-D3(BJ)": 7.09, "CCSD(T)": 7.19}, {"member": "TaCl4I", "ωB97M-V": 9.84, "PBE0-D3(BJ)": 9.75, "r²SCAN-D4": 9.64, "B2GP-PLYP-D3(BJ)": 9.83, "CCSD(T)": 9.89}], "agreement": {"margin": 0.05, "all methods": {"on_each_member's_sign": {"agree": 4, "disagree": 0}, "on_each_pair's_order": {"agree": 6, "disagree": 0}}, "PBE0-D3(BJ) against ωB97M-V": {"on_each_member's_sign": {"agree": 4, "disagree": 0}, "on_each_pair's_order": {"agree": 6, "disagree": 0}, "mean_difference": -0.0875, "mean_absolute_difference_as_percent_of_the_mean_size": 1.3, "mean_absolute_difference_in_changes_between_members_as_percent_of_their_mean_size": 7.5}, "r²SCAN-D4 against ωB97M-V": {"on_each_member's_sign": {"agree": 4, "disagree": 0}, "on_each_pair's_order": {"agree": 6, "disagree": 0}, "mean_difference": -0.192, "mean_absolute_difference_as_percent_of_the_mean_size": 2.4, "mean_absolute_difference_in_changes_between_members_as_percent_of_their_mean_size": 11.5}, "B2GP-PLYP-D3(BJ) against ωB97M-V": {"on_each_member's_sign": {"agree": 4, "disagree": 0}, "on_each_pair's_order": {"agree": 6, "disagree": 0}, "mean_difference": -0.205, "mean_absolute_difference_as_percent_of_the_mean_size": 2.6, "mean_absolute_difference_in_changes_between_members_as_percent_of_their_mean_size": 14.8}, "CCSD(T) against ωB97M-V": {"on_each_member's_sign": {"agree": 4, "disagree": 0}, "on_each_pair's_order": {"agree": 6, "disagree": 0}, "mean_difference": -0.14, "mean_absolute_difference_as_percent_of_the_mean_size": 2.1, "mean_absolute_difference_in_changes_between_members_as_percent_of_their_mean_size": 13.2}}}, {"quantity": "the adiabatic ionisation energy, in eV", "methods_and_checks": ["Single points in PySCF, in a triple-zeta basis with diffuse functions (quadruple zeta for CCSD(T)), on ωB97X-D3(BJ) structures, with a shared spin–orbit shift and, unless the value is vertical, zero-point energy. A member may never have been made. Each ion has the lowest form that any start reached. Other isomers weren't searched for, and may lie lower. The check that follows covers only the members that are marked as within it. On 23 measured adiabatic ionisation energies of transition metals' compounds (small oxides, carbonyls, Cp compounds and three monofluorides), ωB97M-V is off by a mean of 0.22 eV (2.9%), which passes the limit of 5% that was set beforehand, as do its trends."], "members": [{"member": "TaI", "note": "The methods disagree on the spin of TaI: the triplet is lower in ωB97M-V, by up to 0.12 eV. The relaxed TaI is taken as the quintet in every method.", "ωB97M-V": 6.95, "PBE0-D3(BJ)": 6.97, "r²SCAN-D4": 6.95, "B2GP-PLYP-D3(BJ)": 6.81, "CCSD(T)": 6.86}, {"member": "TaCl2I", "note": "The singlet of TaCl2I lies too close to its triplet to be sure of its spin.", "ωB97M-V": 7.43, "PBE0-D3(BJ)": 7.33, "r²SCAN-D4": 7.23, "B2GP-PLYP-D3(BJ)": 7.19, "CCSD(T)": 7.29}, {"member": "TaCl3I", "ωB97M-V": 7.15, "PBE0-D3(BJ)": 6.98, "r²SCAN-D4": 6.87, "B2GP-PLYP-D3(BJ)": 6.83, "CCSD(T)": 6.97}, {"member": "TaCl4I", "ωB97M-V": 9.13, "PBE0-D3(BJ)": 9.07, "r²SCAN-D4": 9.04, "B2GP-PLYP-D3(BJ)": 9.15, "CCSD(T)": 9.19}], "agreement": {"margin": 0.05, "all methods": {"on_each_member's_sign": {"agree": 4, "disagree": 0}, "on_each_pair's_order": {"agree": 5, "disagree": 1}}, "PBE0-D3(BJ) against ωB97M-V": {"on_each_member's_sign": {"agree": 4, "disagree": 0}, "on_each_pair's_order": {"agree": 5, "disagree": 0, "too_close_to_tell": 1}, "mean_difference": -0.0775, "mean_absolute_difference_as_percent_of_the_mean_size": 1.1, "mean_absolute_difference_in_changes_between_members_as_percent_of_their_mean_size": 8.9}, "r²SCAN-D4 against ωB97M-V": {"on_each_member's_sign": {"agree": 4, "disagree": 0}, "on_each_pair's_order": {"agree": 5, "disagree": 1}, "mean_difference": -0.143, "mean_absolute_difference_as_percent_of_the_mean_size": 1.9, "mean_absolute_difference_in_changes_between_members_as_percent_of_their_mean_size": 13.9}, "B2GP-PLYP-D3(BJ) against ωB97M-V": {"on_each_member's_sign": {"agree": 4, "disagree": 0}, "on_each_pair's_order": {"agree": 5, "disagree": 0, "too_close_to_tell": 1}, "mean_difference": -0.17, "mean_absolute_difference_as_percent_of_the_mean_size": 2.3, "mean_absolute_difference_in_changes_between_members_as_percent_of_their_mean_size": 16.4}, "CCSD(T) against ωB97M-V": {"on_each_member's_sign": {"agree": 4, "disagree": 0}, "on_each_pair's_order": {"agree": 6, "disagree": 0}, "mean_difference": -0.0875, "mean_absolute_difference_as_percent_of_the_mean_size": 1.5, "mean_absolute_difference_in_changes_between_members_as_percent_of_their_mean_size": 11.3}}}, {"quantity": "the adiabatic electron affinity, in eV", "methods_and_checks": ["Single points in PySCF, in a triple-zeta basis with diffuse functions (quadruple zeta for CCSD(T)), on ωB97X-D3(BJ) structures, with a shared spin–orbit shift and, unless the value is vertical, zero-point energy. A member may never have been made. Each ion has the lowest form that any start reached. Other isomers weren't searched for, and may lie lower. The check that follows covers only the members that are marked as within it. On 36 measured adiabatic electron affinities of transition metals' compounds (mostly oxides and carbonyls, with only two halides), ωB97M-V is off by a mean of 0.20 eV (9.8%), which passes the limit of 12% that was set beforehand, as do its trends."], "members": [{"member": "TaI", "note": "The methods disagree on the spin of TaI: the triplet is lower in ωB97M-V, by up to 0.12 eV. The relaxed TaI is taken as the quintet in every method. The spin–orbit shift, which is only rough for a transition metal's ions, is 0.21 eV for this value.", "ωB97M-V": 1.93, "PBE0-D3(BJ)": 1.57, "r²SCAN-D4": 1.5, "B2GP-PLYP-D3(BJ)": 1.8, "CCSD(T)": 1.9}, {"member": "TaCl2I", "note": "The singlet of TaCl2I lies too close to its triplet to be sure of its spin.", "ωB97M-V": 1.63, "PBE0-D3(BJ)": 1.62, "r²SCAN-D4": 1.56, "B2GP-PLYP-D3(BJ)": 1.51, "CCSD(T)": 1.6}, {"member": "TaCl3I", "ωB97M-V": 2.14, "PBE0-D3(BJ)": 1.98, "r²SCAN-D4": 1.91, "B2GP-PLYP-D3(BJ)": 1.9, "CCSD(T)": 2.01}, {"member": "TaCl4I", "ωB97M-V": 2.92, "PBE0-D3(BJ)": 2.66, "r²SCAN-D4": 2.52, "B2GP-PLYP-D3(BJ)": 2.57, "CCSD(T)": 2.74}], "agreement": {"margin": 0.05, "all methods": {"on_each_member's_sign": {"agree": 4, "disagree": 0}, "on_each_pair's_order": {"agree": 5, "disagree": 1}}, "PBE0-D3(BJ) against ωB97M-V": {"on_each_member's_sign": {"agree": 4, "disagree": 0}, "on_each_pair's_order": {"agree": 5, "disagree": 0, "too_close_to_tell": 1}, "mean_difference": -0.197, "mean_absolute_difference_as_percent_of_the_mean_size": 9.2, "mean_absolute_difference_in_changes_between_members_as_percent_of_their_mean_size": 28.2}, "r²SCAN-D4 against ωB97M-V": {"on_each_member's_sign": {"agree": 4, "disagree": 0}, "on_each_pair's_order": {"agree": 5, "disagree": 1}, "mean_difference": -0.282, "mean_absolute_difference_as_percent_of_the_mean_size": 13.1, "mean_absolute_difference_in_changes_between_members_as_percent_of_their_mean_size": 30.6}, "B2GP-PLYP-D3(BJ) against ωB97M-V": {"on_each_member's_sign": {"agree": 4, "disagree": 0}, "on_each_pair's_order": {"agree": 6, "disagree": 0}, "mean_difference": -0.21, "mean_absolute_difference_as_percent_of_the_mean_size": 9.7, "mean_absolute_difference_in_changes_between_members_as_percent_of_their_mean_size": 19.6}, "CCSD(T) against ωB97M-V": {"on_each_member's_sign": {"agree": 4, "disagree": 0}, "on_each_pair's_order": {"agree": 6, "disagree": 0}, "mean_difference": -0.0925, "mean_absolute_difference_as_percent_of_the_mean_size": 4.3, "mean_absolute_difference_in_changes_between_members_as_percent_of_their_mean_size": 13.5}}}, {"quantity": "the peak of the total cross section for ionisation by electrons, in Å²", "methods_and_checks": ["The binary-encounter-Bethe (BEB) model, on PySCF's Hartree–Fock orbitals with its threshold moved to DFT's ionisation energy, or on G₀W₀'s levels from ωB97X-D3(BJ). Both have core potentials beyond Ne. On 1 measured peak cross section of a transition metal's compound, BEB on Hartree–Fock's levels is off by 0.30 Å² (2.0%), but that is too few to judge."], "members": [{"member": "TaI", "note": "The methods disagree on the spin of TaI: the triplet is lower in ωB97M-V, by up to 0.12 eV. The relaxed TaI is taken as the quintet in every method.", "BEB on Hartree–Fock's levels": 11.9, "BEB on G₀W₀'s levels": 13.3}, {"member": "TaCl2I", "note": "The singlet of TaCl2I lies too close to its triplet to be sure of its spin.", "BEB on Hartree–Fock's levels": 15.4, "BEB on G₀W₀'s levels": 17.5}, {"member": "TaCl3I", "BEB on Hartree–Fock's levels": 17.7, "BEB on G₀W₀'s levels": 20.3}, {"member": "TaCl4I", "BEB on Hartree–Fock's levels": 20.1, "BEB on G₀W₀'s levels": 23.2}], "agreement": {"BEB on G₀W₀'s levels against BEB on Hartree–Fock's levels": {"on_each_member's_sign": {"agree": 4, "disagree": 0}, "on_each_pair's_order": {"agree": 6, "disagree": 0}, "mean_difference": 2.3, "mean_absolute_difference_as_percent_of_the_mean_size": 14.1, "mean_absolute_difference_in_changes_between_members_as_percent_of_their_mean_size": 20.8}}}, {"quantity": "the mean static electronic polarisability, in Å³", "methods_and_checks": ["ωB97M-V without its VV10 term, in PySCF, with all electrons in x2c-TZVPPall and diffuse functions. The polarisability is the electronic part alone, from the dipole in small static fields. The check that follows covers only the members that are marked as within it. On 16 measured polarisabilities (of hydrides, halides, three metallocenes and OsO4), ωB97M-V is off by a mean of 0.31 Å³ (3.6%), which passes the limit of 6% that was set beforehand, as do its trends."], "members": [{"member": "TaI", "note": "The methods disagree on the spin of TaI: the triplet is lower in ωB97M-V, by up to 0.12 eV. The relaxed TaI is taken as the quintet in every method.", "ωB97M-V": 16.0}, {"member": "TaCl2I", "note": "The singlet of TaCl2I lies too close to its triplet to be sure of its spin.", "ωB97M-V": 16.2}, {"member": "TaCl3I", "ωB97M-V": 18.1}, {"member": "TaCl4I", "ωB97M-V": 20.4}]}]}